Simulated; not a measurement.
{"formula": "SiC", "space_group": "F-43m", "property": "point defect", "of": {"defect": "P on Si's site"}, "method": {"name": "HSE06 supercell at one k-point, with the atoms relaxed from where r²SCAN left them after a search in PBEsol, and corrected for its size, with r²SCAN's changes of energy in a larger supercell of 144 atoms", "program": "VASP 6.6.1, with our DFT code for the band gap and the permittivities, and pydefect 0.10.1 for the correction", "known_error": "Twenty donors' levels were 0.13 eV from measured ones on average, but the eight deeper than 0.1 eV were 0.3 off and the worst 1.2; those tests had no larger supercell and no relaxation in the hybrid."}, "notes": ["Charges from +1 to −1 were calculated, in a supercell of 72 atoms whose images lie 9.7 Å apart. There, at one mean-value k-point, away from Γ, VASP relaxed seven defect structures with PBEsol, and then, with r²SCAN, the best at each charge that the defect held. A relaxation stops, often at its first step in the second functional, once it is predicted to gain under 4 meV more in the first or 8 meV in the second, and that gain is counted. One that runs out of steps may have up to 50 meV left. The size correction (after Kumagai and Oba) uses a static permittivity of 9.8.", "A DX centre isn't ruled out, since the search has missed that deep state of charge −1 in other such donors. Only the nearest neighbours are listed, so longer bonds may be left out.", "A shallow level's depth isn't the hybrid's own, since the model takes its mass and permittivity from the study in r²SCAN.", "The remaining notes are on the crystal's structure and ground state.", "The gap in r²SCAN is typically 20 to 30% too narrow, by our tests."], "caution": "Some of these results are doubtful; see the notes after them.", "values": {"host_band_gap_eV": 2.23, "stable_charges": [1, 0], "further_charges_may_be_stable": true, "transition_levels": [{"charges": "+1/0", "above_valence_band_eV": 2.19, "below_conduction_band_eV": 0.04, "kind": "shallow donor"}]}, "measured": ["Measured on SiC (6H, P63mc): defect level below the conduction band 110 meV (for P, donor, cubic sites, electrical measurements).", "Measured on SiC (4H, P63mc): defect level below the conduction band 53 meV, or 0.053 eV (for P, donor, hexagonal site, electrical measurements).", "Measured on SiC (4H, P63mc): defect level below the conduction band 53 meV (for P, donor, hexagonal site, electrical measurements).", "Measured on SiC (4H, P63mc): defect level below the conduction band 54 meV (for P, donor, shallower of two levels).", "Measured on SiC (4H, P63mc): defect level below the conduction band 53 meV (for P, 300 K, donor, hexagonal site).", "Measured on SiC (6H, P63mc): defect level below the conduction band 85 meV (for P, donor, one of two levels)."], "structure": {"cell": {"a": 4.356}, "sites": [["Si", "4a", 0, 0, 0], ["C", "4c", 0.25, 0.25, 0.25]], "relaxed_in": "r²SCAN", "starting_structure": "a measured one from the Crystallography Open Database"}, "ground_state": {"method": "r²SCAN", "program": "our DFT code", "energy_above_hull_meV_per_atom": 0, "magnetic_order": "none"}, "notes_on_the_results": {"notes": ["VASP then relaxed the perfect cell and two of the defect's structures in HSE06, on the same lattice. The perfect cell's atoms hardly moved. The valence-band top is the perfect cell's highest level, moved by r²SCAN's step from its k-point to the true top, and the gap of 2.2 eV is HSE06's by our DFT code.", "With r²SCAN, VASP also relaxed the states that are stable or nearly so in a larger supercell, of 144 atoms whose images lie 12.7 Å apart, and corrected them likewise. That changed their energies by −0.01 eV at +1. HSE06 wasn't run in that cell, and its energies at those charges are given the same changes.", "As the Fermi level rises through the gap, the defect's charge goes from +1 to 0. (+1/0) is shallow: no deeper state of its electron was found, and a hydrogen-like model with a calculated band mass of 0.29 free-electron masses binds it by roughly 0.042 eV. No negative state was found to be stable in the gap.", "Counting from the valence-band top, the study from r²SCAN's energies, in the same gap, has (+1/0) shallow, about 0.042 eV from the conduction-band bottom by a hydrogen-like model.", "At a charge of +1, it has 4 C at 1.82 Å, where Si had 4 C at 1.89 Å.", "In HSE06 some of the charge is in a band at a charge of 0, so that state is left out.", "The defect's own relaxation in HSE06 gained 0.00 eV at +1.", "These further numbers aren't settled. A state at a charge of 0 isn't counted, since some of the charge is in a band. If it is counted, then by HSE06's own states, at +1 and 0, (+1/0) lies 0.33 eV inside the conduction band. The energy of so spread an electron depends on the cell. At its one k-point, the perfect crystal's lowest empty level lies 0.76 eV above the conduction-band bottom, and the electron gains up to 0.18 eV by exchange with itself.", "The remaining notes are on the crystal's structure and ground state.", "One structure of this formula that might lie lower, SiC (space group R3m, with 98 atoms in its primitive cell), went uncalculated, so the energy above the hull may be too low."]}, "run_times": {"this_property": ["Our DFT code, r²SCAN single point (2 atoms, 432 k-points): 3 s on 4 vCPUs (AMD EPYC).", "Our DFT code, HSE06 single point with band energies (2 atoms, 432 k-points, bands at 1 k-point): 4 s on 16 vCPUs (AMD EPYC).", "Our DFT code, r²SCAN single point with band energies (2 atoms, 10×10×10 k-mesh, bands at 4 k-points): 3 s on 4 vCPUs (AMD EPYC).", "Our DFT code, r²SCAN DFPT Γ-point phonons, permittivity and Born charges with their ground state (2 atoms, 432 k-points, 432-point k-mesh for the density and further k-points of its own for the field's response): 5 s on 4 vCPUs (AMD EPYC).", "pydefect, finite-size charge corrections, 8 runs: 2 to 3 s each on 4 vCPUs, summing to 22 s.", "Its runs, timed or not, include those on the perfect crystal, and the semilocal search for the defect's structures."]}}